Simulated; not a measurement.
{"formula": "TlMnIO6", "space_group": "P312", "property": "band gap", "method": {"name": "HSE06, without phonons or spin–orbit coupling, but for the values that name the coupling", "program": "dft", "known_error": "In our tests on 44 magnetic insulators of 3d metals, HSE06 missed the measured gap, mostly an edge of absorption, by 0.7 eV on average, and was usually too wide."}, "notes": ["Whether the gap is direct is judged in the zone of the magnetic cell, which is twice as large as the crystal's primitive cell and folds its bands.", "Excitations within a partly filled d shell can absorb light far below this gap.", "That is with the moments along c, and is only an estimate, since a magnet's band edges may be other states in the two methods.", "The remaining notes are on the crystal's structure and ground state.", "r²SCAN can choose the wrong magnetic order, or give one to a crystal that really has none."], "structure": {"cell": {"a": 5.035, "c": 6.309}, "sites": [["Tl", "1a", 0, 0, 0], ["Mn", "1d", "1/3", "2/3", 0.5], ["I", "1f", "2/3", "1/3", 0.5], ["O", "6l", 0.3805, 0.0014, 0.6681]], "relaxed_in": "r²SCAN", "starting_structure": "a calculated one, made by putting other elements into a structure from the Materials Project or the Crystallography Open Database and relaxing it with the learned potential PET-OMat"}, "values": {"band_gap_eV": 2.72, "gap_type": "direct", "least_direct_gap_eV": 2.72, "band_gap_with_spin_orbit_eV": 2.71}, "ground_state": {"method": "r²SCAN", "program": "dft", "energy_above_hull_meV_per_atom": 25, "band_gap_eV": 1.8, "band_gap_with_spin_orbit_eV": 1.8, "magnetic_order": "antiferromagnetic"}, "notes_on_the_results": {"notes": ["The gap with spin–orbit coupling is HSE06's, less the 0.01 eV that the coupling takes from the gap in r²SCAN on this structure."]}, "run_times": {"this_property": ["HSE06 single point with band energies (18 atoms, 36 k-points, bands at 4 k-points, spin-polarised): 1.8 min on 16 vCPUs (Intel Xeon)."]}}